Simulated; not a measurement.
{"step": "Mo((CH3)3CN)(N(CH3)2)* → Mo((CH3)3CN)* + N(CH3)2*", "face": "tetragonal MoSi₂(110)", "about": "Part of a network of reactions for the thermal atomic layer deposition of MoSi2 on itself. The slab was cut from the crystal at rev-vdW-DF2's lattice (a = 3.215, c = 7.867 Å), and is 6.8 Å thick, with its lowest 50% of atoms held and Mo and Si outermost. In rev-vdW-DF2 its surface energy is 8% above that of the lowest face that was tried, (112), at chemical potentials midway between those of the film's equilibria with its two neighbouring solids. In rev-vdW-DF2's tests of this slab with Cl, CO and an adatom, a finer k-mesh than the energies' moved an energy of adsorption by up to 0.005 eV (0.2%), a wider cell (where the site was the same) by 0.007 eV (0.3%), and more held layers by 0.04 eV (2.1%), where the percentages are of those energies' mean size. The film is taken to be this form of the crystal, though it may grow in another, or be amorphous.", "method": "Plane-wave PAW DFT in our DFT code. rev-vdW-DF2 made the structures and vibrations, from starts that learned potentials proposed, and r²SCAN+rVV10, optB88-vdW and RPBE are single points on those structures. optB88-vdW is close kin to rev-vdW-DF2, so their agreement shows little, and RPBE has no dispersion, so it binds large fragments too weakly. A star marks what is adsorbed. Each fragment is alone in its cell on a clean face, where a film that grows is crowded and rough. Energies are electronic, with no zero-point energy unless they say so. The slab is Mo28Si56, with its lowest 42 atoms held, in a cell of 1.25 nm² by 25 Å, with a dipole correction. Its k-mesh is 2×2 shifted for structures and 3×3 for energies, which are extrapolated from a Gaussian smearing of 0.2 eV. Each energy had a search for lower electronic states. rev-vdW-DF2's also tested for a magnet, and the other methods have spin only where it found one. Wavenumbers are with the slab held still, so by the reduced mass the stretch of a bond to one of its atoms is too low, by up to about half where that atom is much the lighter. Reactants and products are each at their lowest found, and apart, from runs that aren't among those timed here. Atoms count as bonded within 1.22 times the sum of their covalent radii plus 0.1 Å, and hollows of different stacking aren't told apart.", "search": "The learned potential PET-MAD began 18 scans and 40 guesses with the bonds half made, and refined the lowest, which it also tried at 24 other places. Another learned potential climbed from 32 copies of the lowest tops. DFT tried 4 of the lowest paths, and a lower one may exist. Moves between sites and conformers are taken to be faster than the step. One calculator jumped between all these structures, which is the likely cause of any warning on its trajectory's energy.", "known_errors": ["Against 15 barriers of small molecules on Ru, Rh, Ir and NiAl, derived from measurements (three are those of functionals that match molecular beams, one of them RPBE), the mean absolute error was 0.41 eV (46% of the mean size) in rev-vdW-DF2, 0.50 (55%) in r²SCAN+rVV10, 0.35 (39%) in optB88-vdW and 0.16 (18%) in RPBE. On average rev-vdW-DF2 put the 7 from the gas 0.56 eV (77%) too low, the 5 splittings on the surface 0.29 eV (31%) too low and the 3 recombinations 0.28 eV (22%) too high. In rev-vdW-DF2, 29 differences between them of over 0.2 eV (0.87 on average) were 58% off, and 86% had the right sign. So rev-vdW-DF2 missed our pass mark (0.2 eV and 25%, with differences under 50% off and 85% right in sign). RPBE met it. Trends between faces are barely tested. No measured case had a halogen, a precursor or a large ligand, or was on Mo or a silicide.", "In all 26 whole reactions that were checked against tabulated enthalpies (of metal halides, carbonyls and RuO₄), all four methods put the way from the gaseous precursor to the film too far uphill, by a mean 1.6 to 1.9 eV a molecule (47% to 57% of the mean size). Their spread doesn't show this error, and how it's shared among the steps is unknown.", "A random 162 steps were searched again on PET-MAD alone, about three times as hard and from another seed. In rev-vdW-DF2 its top was over 0.1 eV lower (about 14% of a typical barrier) in 24, and that much higher in 11. Only 10 of the lower ones were converged saddles that lead to the products, and those were at most 0.5 eV lower.", "As a test of the program alone, VASP made r²SCAN+rVV10 single points on the same structures for 1099 steps of smaller fragments without spin. Its barriers differed from our DFT code's by a mean 0.004 eV (0.6% of their mean size), and by at most 0.03."], "outcome": "The top is a saddle that was converged on DFT's forces, with a negative curvature along its mode. DFT relaxations from its two sides gave the structures before and after it. Those could stop at 0.05 eV/Å, so either may be a shelf and no true minimum.", "top_above_the_reactants_eV": {"rev-vdW-DF2": 1.51, "r²SCAN+rVV10": 1.62, "optB88-vdW": 1.53, "RPBE": 1.55, "range": "0.11 eV, 7% of their mean size (0.11 eV without RPBE)"}, "reaction_energy_eV": {"rev-vdW-DF2": 1.17, "r²SCAN+rVV10": 1.28, "optB88-vdW": 1.2, "RPBE": 1.04, "range": "0.24 eV, 20% of their mean size (0.11 eV without RPBE)", "signs": "agree"}, "rates": {"about": "By transition-state theory, at kT/h over the highest in free energy of the top and the two sides, with no tunnelling, diffusion or count of equivalent paths. Where two fragments meet, a constant is per site, and is to be multiplied by both coverages. The adsorbate's atoms vibrate harmonically on a rigid slab, with imaginary modes and those under 50 cm⁻¹ raised to that, which understates the entropy of what is loosely bound.", "°C": [200, 300, 400], "forward": {"rev-vdW-DF2_zero_point_change_to_the_top_eV": -0.06, "rev-vdW-DF2_prefactor_over_the_top_at_300_°C_per_s": "4.3e+12", "log10_rate_constant_per_s": {"rev-vdW-DF2": [-2.8, -0.1, 1.8], "r²SCAN+rVV10": [-4.0, -1.1, 1.0], "optB88-vdW": [-3.0, -0.3, 1.7], "RPBE": [-3.3, -0.5, 1.5], "range": [1.2, 1.0, 0.8], "range_without_RPBE": [1.2, 1.0, 0.8]}}, "backward": {"rev-vdW-DF2_zero_point_change_to_the_top_eV": -0.03, "rev-vdW-DF2_prefactor_over_the_top_at_300_°C_per_s": "2.5e+11", "log10_rate_constant_per_s": {"rev-vdW-DF2": [8.0, 8.6, 9.0], "r²SCAN+rVV10": [8.1, 8.7, 9.1], "optB88-vdW": [8.1, 8.7, 9.1], "RPBE": [6.2, 7.1, 7.7], "range": [1.9, 1.6, 1.4], "range_without_RPBE": [0.1, 0.1, 0.1]}}}, "in_rev-vdW-DF2": {"apart": {"Mo((CH3)3CN)(N(CH3)2)*": "Mo to 2 Mo and 2 Si; N to 1 Mo (×2)", "Mo((CH3)3CN)*": "Mo to 2 Mo and 2 Si; N to 1 Mo", "N(CH3)2*": "N to 1 Mo"}, "along_the_path": {"before": {"eV_against_the_top_on_the_structures_mesh": -1.45, "parting_Mo1–N20_Å": 2.13, "bonded": "Mo to 2 Mo and 2 Si; N to 1 Mo (×2)"}, "top": {"eV_against_the_top_on_the_structures_mesh": 0.0, "parting_Mo1–N20_Å": 3.04, "bonded": "Mo to 2 Mo and 2 Si; N to 1 Mo; N to 1 Mo and 1 Si"}, "after": {"eV_against_the_top_on_the_structures_mesh": -0.15, "parting_Mo1–N20_Å": 3.54, "bonded": "Mo to 2 Mo and 2 Si; N to 1 Mo; N to 1 Mo and 1 Si"}}, "at_the_top": {"bonds_to_the_slab_Å": {"Mo1–Si(s)": [2.36, 2.39], "Mo1–Mo(s)": [2.88, 2.95], "N15–Mo(s)": [2.04], "N20–Mo(s)": [2.26], "N20–Si(s)": [2.36]}, "own_bonds_Å": {"C2–C6": 1.54, "C6–C7": 1.53, "C6–C11": 1.53, "Mo1–N15": 1.89, "C6–N15": 1.47, "C16–H17": 1.14, "C16–N20": 1.44, "N20–C21": 1.47}, "bader_charge_e": -0.78, "bader_charges_e": {"Mo1": 0.52, "C2": -0.04, "C6": 0.36, "C7": 0.02, "C11": 0.02, "N15": -1.09, "C16": 0.33, "N20": -1.1, "C21": 0.32}, "work_function_eV": {"clean": 4.45, "with_it": 3.38}, "d_band_centre_of_the_bonded_atoms_when_clean_eV": -0.11, "largest_move_of_a_slab_atom_Å": 0.3, "wavenumbers_cm-1": "150i 46 59 71 109 120 140 163 167 179 195 214 225 239 246 268 272 279 283 310 338 388 462 478 538 686 761 880 887 894 924 948 996 998 1013 1068 1087 1126 1155 1168 1191 1193 1320 1333 1338 1362 1385 1394 1411 1412 1418 1421 1424 1434 1445 1447 1453 2466 2829 2856 2862 2912 2925 2931 2933 2933 2938 2991 3000 3004 3006 3008", "structure_Å": "Mo1 0.00 0.00 1.86; C2 1.06 -0.59 4.36; H3 1.06 0.49 4.08; H4 1.43 -0.63 5.39; H5 0.03 -1.00 4.37; C6 1.97 -1.40 3.41; C7 3.41 -0.89 3.51; H8 3.78 -1.01 4.54; H9 4.07 -1.46 2.84; H10 3.48 0.18 3.24; C11 1.90 -2.89 3.74; H12 2.24 -3.07 4.77; H13 2.54 -3.46 3.06; H14 0.87 -3.26 3.63; N15 1.47 -1.18 2.04; C16 -2.78 0.41 2.81; H17 -1.82 -0.18 3.05; H18 -3.22 0.64 3.80; H19 -3.40 -0.34 2.29; N20 -2.59 1.59 2.00; C21 -2.40 2.77 2.86; H22 -2.65 3.69 2.30; H23 -1.36 2.89 3.20; H24 -3.07 2.72 3.74; Si(s) -0.91 -1.18 0.03; Si(s) 1.00 1.18 0.04; Mo(s) 1.77 -1.53 0.06; Mo(s) -1.62 1.45 -0.04; Si(s) -4.18 1.94 0.30"}}, "run_times": ["a search for a fragment's poses with the learned potential PET-MAD (108 atoms): 1,205 s on 16 vCPUs (Intel Xeon).", "a search for a step's saddles with the learned potential PET-MAD (108 atoms): 2,939 s on 16 vCPUs (Intel Xeon).", "rev-vdW-DF2 search for a saddle and its ends in our DFT code, with the learned potential PET-MAD choosing the steps, 2 runs (108 atoms): 764 to 1,592 s each on 16 vCPUs (AMD EPYC, Intel Xeon).", "rev-vdW-DF2 relaxation of a slab in our DFT code (84 atoms): 23 s on 16 vCPUs (AMD EPYC).", "rev-vdW-DF2 single point on a slab in our DFT code, with a search for lower electronic states, 3 runs (84 to 108 atoms): 23 to 532 s each on 16 vCPUs (AMD EPYC, Intel Xeon).", "r²SCAN+rVV10 single point on a slab in our DFT code, with a search for lower electronic states, 2 runs (84 to 108 atoms): 89 to 130 s each on 16 vCPUs (AMD EPYC).", "optB88-vdW single point on a slab in our DFT code, with a search for lower electronic states, 2 runs (84 to 108 atoms): 34 to 50 s each on 16 vCPUs (AMD EPYC).", "RPBE single point on a slab in our DFT code, with a search for lower electronic states, 2 runs (84 to 108 atoms): 37 to 43 s each on 16 vCPUs (AMD EPYC).", "searches for saddles and their ends with a learned potential, and not DFT (108 atoms): 27 s on one shared H100.", "rev-vdW-DF2 force constants of an adsorbate by finite differences in our DFT code, 4 runs (108 atoms): 724 to 1,098 s each on 16 vCPUs (AMD EPYC, Intel Xeon)."]}